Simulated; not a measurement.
{"formula": "Sb3O7F", "space_group": "Cmmm", "property": "surface energy and work function", "of": {"face": "(0 1 0)", "termination": "Sb, with O at 0.16 Å beneath it as cut"}, "method": {"name": "r²SCAN on a slab", "program": "dft", "known_error": "In our r²SCAN tests, work functions were 0.2 eV too low on average and up to 0.7 (37 faces of 16 crystals), and five elements' mean surface energies within 21% of measurement; compounds' are untested."}, "notes": ["The surface stress is rough: in our test on one face of a metal, it went from 0.8 to 1.9 N/m with the mesh and the thickness.", "The cut breaks 16.6 Sb–O (2.10 Å) bonds per nm², for the two new faces together.", "The slab is bare and stoichiometric. A learned potential (PET-OMat) chose its cut and starting positions, from which r²SCAN relaxed it. A reconstruction may have been missed, and no other thickness was tried.", "The values leave out spin–orbit coupling."], "caution": "The crystal's structure or ground state is in some doubt; see the notes after the results.", "structure": {"cell": {"a": 6.398, "b": 10.831, "c": 3.777}, "sites": [["Sb", "2a", 0, 0, 0], ["Sb", "4i", 0, 0.3041, 0], ["O", "2d", 0, 0, 0.5], ["O", "4j", 0, 0.3184, 0.5], ["O", "8p", 0.1907, 0.1465, 0], ["F", "2b", 0.5, 0, 0]], "relaxed_in": "r²SCAN", "starting_structure": "a calculated one from the Materials Project", "slab": {"atoms": 22, "thickness_A": 10.8, "surface_cell": {"a": 3.78, "b": 6.4, "gamma": 90.0}}}, "values": {"surface_energy_J_per_m2": 1.14, "work_function_eV": 6.85, "tensile_surface_stress_averaged_over_directions_N_per_m": 2.3, "outer_atoms_move_out_from_slab_middle_A": {"Sb": -0.3}}, "ground_state": {"method": "r²SCAN", "program": "dft", "energy_above_hull_meV_per_atom": 39, "magnetic_order": "none"}, "notes_on_the_results": {"notes": ["The remaining notes are on the crystal's structure and ground state.", "In r²SCAN, a gap as narrow as this crystal's is often half the real one, or less."]}, "run_times": {"this_property": ["The learned potential PET-OMat, first guess at the structure, which DFT may not use (11 atoms): 7 s on 4 vCPUs (Intel Xeon).", "The learned potential PET-OMat, screening and relaxations of candidate slabs, 3 runs (at most 112 atoms): from 2.5 min (1 face) to 12 min (13 faces) on 16 vCPUs, summing to 17 min.", "r²SCAN relaxation in a fixed cell, 3 runs (cell with vacuum): from 17 s (22 atoms, 60 k-points, 6 steps) to 51 s (44 atoms, 40 k-points, 8 steps) on 16 vCPUs (AMD EPYC), summing to 1.8 min.", "r²SCAN single point, 6 runs: from 19 s (11 atoms, 1,575 k-points) to 51 s (44 atoms, 72 k-points, cell with vacuum) on 16 vCPUs, summing to 3.9 min.", "r²SCAN single point with band energies, 2 runs (44 atoms, cell with vacuum): 64 s (75 k-points, bands at 21 k-points) and 76 s (72 k-points, bands at 16 k-points) on 16 vCPUs (AMD EPYC).", "Together these used 6.7 vCPU-hours.", "These runs were for 3 cuts of its faces together."]}}